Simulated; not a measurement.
{"series": "A free film of a compound in the phase monoclinic (P2₁/c) with (-111) faces, 6 layers of cations thick, at its crystal's own lattice, bare, doped with 1 × (1 N for O and 1 F for O) in the cell", "what_changes": "the compound", "about": "These values are gathered from the members' own records, and the series may have further members that aren't given here. A pair of members is compared in the methods that have both. The methods disagree on it if two put it in opposite orders, each by more than any stated margin, and it's otherwise too close to tell if one is within that margin. Signs are counted likewise. A percentage is null where the mean size is within the margin. Agreement between methods doesn't show that they're right.", "quantities": [{"quantity": "the segregation energy from the middle to the top layer, in eV for each atom of the first-named dopant", "methods_and_checks": ["Single points, in VASP unless another code is named, on r²SCAN+rVV10 structures that the learned potential PET-MAD searched, at 0 K with static nuclei. One-shot HSE06 is HSE06's energy and levels on r²SCAN+rVV10's orbitals, without self-consistency. Each member is in the lowest form that was found to keep its phase and its dopants' depth, and their sites in those needn't be alike. r²SCAN+rVV10's segregation energies, against 4 estimated from annealed surfaces (Y in ZrO2 and Al2O3, Ca in MgO and Mg in Al2O3): 143% off on average (our mark is 50%), and 3 are too large in size; 4 of 4 have the right sign. This missed our marks. Their trends across dopants, and the solution energies, are unchecked. A search with twice the effort, from another seed, found a lower form, by over 0.05 eV a cell, in 3 of 35 of the dopants' depths that keep their phase. The largest gain was 1.05 eV a cell, or 70% of their mean solution energy."], "members": [{"member": "HfO2", "r²SCAN+rVV10": -0.835, "r²SCAN": -0.812, "PBEsol": -0.804, "LDA": -0.76, "one-shot HSE06": -0.809}, {"member": "ZrO2", "r²SCAN+rVV10": -0.707, "r²SCAN": -0.684, "PBEsol": -0.674, "LDA": -0.654, "one-shot HSE06": -0.691}, {"member": "Hf0.5Zr0.5O2", "r²SCAN+rVV10": -0.713, "r²SCAN": -0.692, "PBEsol": -0.694, "LDA": -0.652, "one-shot HSE06": -0.699}], "agreement": {"margin": 0.03, "all methods": {"on_each_member's_sign": {"agree": 3, "disagree": 0}, "on_each_pair's_order": {"agree": 2, "disagree": 0, "too_close_to_tell": 1}}, "r²SCAN against r²SCAN+rVV10": {"on_each_member's_sign": {"agree": 3, "disagree": 0}, "on_each_pair's_order": {"agree": 2, "disagree": 0, "too_close_to_tell": 1}, "mean_difference": 0.0223, "mean_absolute_difference_as_percent_of_the_mean_size": 3.0, "mean_absolute_difference_in_changes_between_members_as_percent_of_their_mean_size": 1.6}, "PBEsol against r²SCAN+rVV10": {"on_each_member's_sign": {"agree": 3, "disagree": 0}, "on_each_pair's_order": {"agree": 2, "disagree": 0, "too_close_to_tell": 1}, "mean_difference": 0.0277, "mean_absolute_difference_as_percent_of_the_mean_size": 3.7, "mean_absolute_difference_in_changes_between_members_as_percent_of_their_mean_size": 10.9}, "LDA against r²SCAN+rVV10": {"on_each_member's_sign": {"agree": 3, "disagree": 0}, "on_each_pair's_order": {"agree": 2, "disagree": 0, "too_close_to_tell": 1}, "mean_difference": 0.063, "mean_absolute_difference_as_percent_of_the_mean_size": 8.4, "mean_absolute_difference_in_changes_between_members_as_percent_of_their_mean_size": 17.2}, "one-shot HSE06 against r²SCAN+rVV10": {"on_each_member's_sign": {"agree": 3, "disagree": 0}, "on_each_pair's_order": {"agree": 2, "disagree": 0, "too_close_to_tell": 1}, "mean_difference": 0.0187, "mean_absolute_difference_as_percent_of_the_mean_size": 2.5, "mean_absolute_difference_in_changes_between_members_as_percent_of_their_mean_size": 9.4}}}, {"quantity": "the segregation energy from the middle to the second layer, in eV for each atom of the first-named dopant", "methods_and_checks": ["Single points, in VASP unless another code is named, on r²SCAN+rVV10 structures that the learned potential PET-MAD searched, at 0 K with static nuclei. One-shot HSE06 is HSE06's energy and levels on r²SCAN+rVV10's orbitals, without self-consistency. Each member is in the lowest form that was found to keep its phase and its dopants' depth, and their sites in those needn't be alike. r²SCAN+rVV10's segregation energies, against 4 estimated from annealed surfaces (Y in ZrO2 and Al2O3, Ca in MgO and Mg in Al2O3): 143% off on average (our mark is 50%), and 3 are too large in size; 4 of 4 have the right sign. This missed our marks. Their trends across dopants, and the solution energies, are unchecked. A search with twice the effort, from another seed, found a lower form, by over 0.05 eV a cell, in 3 of 35 of the dopants' depths that keep their phase. The largest gain was 1.05 eV a cell, or 70% of their mean solution energy."], "members": [{"member": "HfO2", "r²SCAN+rVV10": -0.143, "r²SCAN": -0.137, "PBEsol": -0.121, "LDA": -0.131, "one-shot HSE06": -0.127}, {"member": "ZrO2", "r²SCAN+rVV10": -0.109, "r²SCAN": -0.1, "PBEsol": -0.093, "LDA": -0.114, "one-shot HSE06": -0.098}, {"member": "Hf0.5Zr0.5O2", "r²SCAN+rVV10": -0.157, "r²SCAN": -0.15, "PBEsol": -0.131, "LDA": -0.144, "one-shot HSE06": -0.137}], "agreement": {"margin": 0.03, "all methods": {"on_each_member's_sign": {"agree": 3, "disagree": 0}, "on_each_pair's_order": {"agree": 0, "disagree": 0, "too_close_to_tell": 3}}, "r²SCAN against r²SCAN+rVV10": {"on_each_member's_sign": {"agree": 3, "disagree": 0}, "on_each_pair's_order": {"agree": 2, "disagree": 0, "too_close_to_tell": 1}, "mean_difference": 0.00733, "mean_absolute_difference_as_percent_of_the_mean_size": 5.4, "mean_absolute_difference_in_changes_between_members_as_percent_of_their_mean_size": 6.3}, "PBEsol against r²SCAN+rVV10": {"on_each_member's_sign": {"agree": 3, "disagree": 0}, "on_each_pair's_order": {"agree": 1, "disagree": 0, "too_close_to_tell": 2}, "mean_difference": 0.0213, "mean_absolute_difference_as_percent_of_the_mean_size": 15.6, "mean_absolute_difference_in_changes_between_members_as_percent_of_their_mean_size": 20.8}, "LDA against r²SCAN+rVV10": {"on_each_member's_sign": {"agree": 3, "disagree": 0}, "on_each_pair's_order": {"agree": 0, "disagree": 0, "too_close_to_tell": 3}, "mean_difference": 0.00667, "mean_absolute_difference_as_percent_of_the_mean_size": 7.3, "mean_absolute_difference_in_changes_between_members_as_percent_of_their_mean_size": 37.5}, "one-shot HSE06 against r²SCAN+rVV10": {"on_each_member's_sign": {"agree": 3, "disagree": 0}, "on_each_pair's_order": {"agree": 1, "disagree": 0, "too_close_to_tell": 2}, "mean_difference": 0.0157, "mean_absolute_difference_as_percent_of_the_mean_size": 11.5, "mean_absolute_difference_in_changes_between_members_as_percent_of_their_mean_size": 18.7}}}, {"quantity": "the segregation energy from the second to the top layer, in eV for each atom of the first-named dopant", "methods_and_checks": ["Single points, in VASP unless another code is named, on r²SCAN+rVV10 structures that the learned potential PET-MAD searched, at 0 K with static nuclei. One-shot HSE06 is HSE06's energy and levels on r²SCAN+rVV10's orbitals, without self-consistency. Each member is in the lowest form that was found to keep its phase and its dopants' depth, and their sites in those needn't be alike. r²SCAN+rVV10's segregation energies, against 4 estimated from annealed surfaces (Y in ZrO2 and Al2O3, Ca in MgO and Mg in Al2O3): 143% off on average (our mark is 50%), and 3 are too large in size; 4 of 4 have the right sign. This missed our marks. Their trends across dopants, and the solution energies, are unchecked. A search with twice the effort, from another seed, found a lower form, by over 0.05 eV a cell, in 3 of 35 of the dopants' depths that keep their phase. The largest gain was 1.05 eV a cell, or 70% of their mean solution energy."], "members": [{"member": "HfO2", "r²SCAN+rVV10": -0.692, "r²SCAN": -0.675, "PBEsol": -0.683, "LDA": -0.63, "one-shot HSE06": -0.683}, {"member": "ZrO2", "r²SCAN+rVV10": -0.598, "r²SCAN": -0.584, "PBEsol": -0.581, "LDA": -0.54, "one-shot HSE06": -0.593}, {"member": "Hf0.5Zr0.5O2", "r²SCAN+rVV10": -0.556, "r²SCAN": -0.542, "PBEsol": -0.562, "LDA": -0.508, "one-shot HSE06": -0.563}], "agreement": {"margin": 0.03, "all methods": {"on_each_member's_sign": {"agree": 3, "disagree": 0}, "on_each_pair's_order": {"agree": 2, "disagree": 0, "too_close_to_tell": 1}}, "r²SCAN against r²SCAN+rVV10": {"on_each_member's_sign": {"agree": 3, "disagree": 0}, "on_each_pair's_order": {"agree": 3, "disagree": 0}, "mean_difference": 0.015, "mean_absolute_difference_as_percent_of_the_mean_size": 2.4, "mean_absolute_difference_in_changes_between_members_as_percent_of_their_mean_size": 2.2}, "PBEsol against r²SCAN+rVV10": {"on_each_member's_sign": {"agree": 3, "disagree": 0}, "on_each_pair's_order": {"agree": 2, "disagree": 0, "too_close_to_tell": 1}, "mean_difference": 0.00667, "mean_absolute_difference_as_percent_of_the_mean_size": 1.7, "mean_absolute_difference_in_changes_between_members_as_percent_of_their_mean_size": 16.9}, "LDA against r²SCAN+rVV10": {"on_each_member's_sign": {"agree": 3, "disagree": 0}, "on_each_pair's_order": {"agree": 3, "disagree": 0}, "mean_difference": 0.056, "mean_absolute_difference_as_percent_of_the_mean_size": 9.1, "mean_absolute_difference_in_changes_between_members_as_percent_of_their_mean_size": 10.3}, "one-shot HSE06 against r²SCAN+rVV10": {"on_each_member's_sign": {"agree": 3, "disagree": 0}, "on_each_pair's_order": {"agree": 2, "disagree": 0, "too_close_to_tell": 1}, "mean_difference": 0.00233, "mean_absolute_difference_as_percent_of_the_mean_size": 1.1, "mean_absolute_difference_in_changes_between_members_as_percent_of_their_mean_size": 11.8}}}, {"quantity": "the solution energy in the middle, against free HF, NH3 and H2O at 0 K, in eV for each atom of the first-named dopant", "methods_and_checks": ["Single points, in VASP unless another code is named, on r²SCAN+rVV10 structures that the learned potential PET-MAD searched, at 0 K with static nuclei. One-shot HSE06 is HSE06's energy and levels on r²SCAN+rVV10's orbitals, without self-consistency. Each member is in the lowest form that was found to keep its phase and its dopants' depth, and their sites in those needn't be alike. r²SCAN+rVV10's segregation energies, against 4 estimated from annealed surfaces (Y in ZrO2 and Al2O3, Ca in MgO and Mg in Al2O3): 143% off on average (our mark is 50%), and 3 are too large in size; 4 of 4 have the right sign. This missed our marks. Their trends across dopants, and the solution energies, are unchecked. A search with twice the effort, from another seed, found a lower form, by over 0.05 eV a cell, in 3 of 35 of the dopants' depths that keep their phase. The largest gain was 1.05 eV a cell, or 70% of their mean solution energy."], "members": [{"member": "HfO2", "r²SCAN+rVV10": 1.804, "r²SCAN": 1.781, "PBEsol": 1.656, "LDA": 1.676, "one-shot HSE06": 1.66}, {"member": "ZrO2", "r²SCAN+rVV10": 1.665, "r²SCAN": 1.644, "PBEsol": 1.526, "LDA": 1.563, "one-shot HSE06": 1.539}, {"member": "Hf0.5Zr0.5O2", "r²SCAN+rVV10": 1.709, "r²SCAN": 1.689, "PBEsol": 1.576, "LDA": 1.597, "one-shot HSE06": 1.58}], "agreement": {"margin": 0.03, "all methods": {"on_each_member's_sign": {"agree": 3, "disagree": 0}, "on_each_pair's_order": {"agree": 3, "disagree": 0}}, "r²SCAN against r²SCAN+rVV10": {"on_each_member's_sign": {"agree": 3, "disagree": 0}, "on_each_pair's_order": {"agree": 3, "disagree": 0}, "mean_difference": -0.0213, "mean_absolute_difference_as_percent_of_the_mean_size": 1.2, "mean_absolute_difference_in_changes_between_members_as_percent_of_their_mean_size": 2.2}, "PBEsol against r²SCAN+rVV10": {"on_each_member's_sign": {"agree": 3, "disagree": 0}, "on_each_pair's_order": {"agree": 3, "disagree": 0}, "mean_difference": -0.14, "mean_absolute_difference_as_percent_of_the_mean_size": 8.1, "mean_absolute_difference_in_changes_between_members_as_percent_of_their_mean_size": 10.8}, "LDA against r²SCAN+rVV10": {"on_each_member's_sign": {"agree": 3, "disagree": 0}, "on_each_pair's_order": {"agree": 3, "disagree": 0}, "mean_difference": -0.114, "mean_absolute_difference_as_percent_of_the_mean_size": 6.6, "mean_absolute_difference_in_changes_between_members_as_percent_of_their_mean_size": 18.7}, "one-shot HSE06 against r²SCAN+rVV10": {"on_each_member's_sign": {"agree": 3, "disagree": 0}, "on_each_pair's_order": {"agree": 3, "disagree": 0}, "mean_difference": -0.133, "mean_absolute_difference_as_percent_of_the_mean_size": 7.7, "mean_absolute_difference_in_changes_between_members_as_percent_of_their_mean_size": 12.9}}}, {"quantity": "the solution energy in the top layer, against free HF, NH3 and H2O at 0 K, in eV for each atom of the first-named dopant", "methods_and_checks": ["Single points, in VASP unless another code is named, on r²SCAN+rVV10 structures that the learned potential PET-MAD searched, at 0 K with static nuclei. One-shot HSE06 is HSE06's energy and levels on r²SCAN+rVV10's orbitals, without self-consistency. Each member is in the lowest form that was found to keep its phase and its dopants' depth, and their sites in those needn't be alike. r²SCAN+rVV10's segregation energies, against 4 estimated from annealed surfaces (Y in ZrO2 and Al2O3, Ca in MgO and Mg in Al2O3): 143% off on average (our mark is 50%), and 3 are too large in size; 4 of 4 have the right sign. This missed our marks. Their trends across dopants, and the solution energies, are unchecked. A search with twice the effort, from another seed, found a lower form, by over 0.05 eV a cell, in 3 of 35 of the dopants' depths that keep their phase. The largest gain was 1.05 eV a cell, or 70% of their mean solution energy."], "members": [{"member": "HfO2", "r²SCAN+rVV10": 0.969, "r²SCAN": 0.969, "PBEsol": 0.851, "LDA": 0.916, "one-shot HSE06": 0.85}, {"member": "ZrO2", "r²SCAN+rVV10": 0.957, "r²SCAN": 0.959, "PBEsol": 0.852, "LDA": 0.909, "one-shot HSE06": 0.848}, {"member": "Hf0.5Zr0.5O2", "r²SCAN+rVV10": 0.995, "r²SCAN": 0.997, "PBEsol": 0.882, "LDA": 0.945, "one-shot HSE06": 0.88}], "agreement": {"margin": 0.03, "all methods": {"on_each_member's_sign": {"agree": 3, "disagree": 0}, "on_each_pair's_order": {"agree": 0, "disagree": 0, "too_close_to_tell": 3}}, "r²SCAN against r²SCAN+rVV10": {"on_each_member's_sign": {"agree": 3, "disagree": 0}, "on_each_pair's_order": {"agree": 1, "disagree": 0, "too_close_to_tell": 2}, "mean_difference": 0.00133, "mean_absolute_difference_as_percent_of_the_mean_size": 0.1, "mean_absolute_difference_in_changes_between_members_as_percent_of_their_mean_size": null}, "PBEsol against r²SCAN+rVV10": {"on_each_member's_sign": {"agree": 3, "disagree": 0}, "on_each_pair's_order": {"agree": 0, "disagree": 0, "too_close_to_tell": 3}, "mean_difference": -0.112, "mean_absolute_difference_as_percent_of_the_mean_size": 11.5, "mean_absolute_difference_in_changes_between_members_as_percent_of_their_mean_size": null}, "LDA against r²SCAN+rVV10": {"on_each_member's_sign": {"agree": 3, "disagree": 0}, "on_each_pair's_order": {"agree": 1, "disagree": 0, "too_close_to_tell": 2}, "mean_difference": -0.0503, "mean_absolute_difference_as_percent_of_the_mean_size": 5.2, "mean_absolute_difference_in_changes_between_members_as_percent_of_their_mean_size": null}, "one-shot HSE06 against r²SCAN+rVV10": {"on_each_member's_sign": {"agree": 3, "disagree": 0}, "on_each_pair's_order": {"agree": 1, "disagree": 0, "too_close_to_tell": 2}, "mean_difference": -0.114, "mean_absolute_difference_as_percent_of_the_mean_size": 11.7, "mean_absolute_difference_in_changes_between_members_as_percent_of_their_mean_size": null}}}, {"quantity": "the change in the top's vacuum level over the bottom's, with the dopants in the top layer, in eV", "methods_and_checks": ["Single points, in VASP unless another code is named, on r²SCAN+rVV10 structures that the learned potential PET-MAD searched, at 0 K with static nuclei. One-shot HSE06 is HSE06's energy and levels on r²SCAN+rVV10's orbitals, without self-consistency. Each member is in the lowest form that was found to keep its phase and its dopants' depth, and their sites in those needn't be alike. It hasn't been checked against measurements. A search with twice the effort, from another seed, found a lower form, by over 0.05 eV a cell, in 3 of 35 of the dopants' depths that keep their phase. The largest gain was 1.05 eV a cell, or 70% of their mean solution energy. A doped film often has several nearly tied forms, and which is lowest can change the vacuum's step by 1 eV, or as much as its whole size."], "members": [{"member": "HfO2", "r²SCAN+rVV10": -0.45, "r²SCAN": -0.45, "PBEsol": -0.41, "LDA": -0.4}, {"member": "ZrO2", "r²SCAN+rVV10": -0.31, "r²SCAN": -0.3, "PBEsol": -0.28, "LDA": -0.27}, {"member": "Hf0.5Zr0.5O2", "r²SCAN+rVV10": -0.37, "r²SCAN": -0.37, "PBEsol": -0.34, "LDA": -0.33}], "agreement": {"margin": 0.05, "all methods": {"on_each_member's_sign": {"agree": 3, "disagree": 0}, "on_each_pair's_order": {"agree": 3, "disagree": 0}}, "r²SCAN against r²SCAN+rVV10": {"on_each_member's_sign": {"agree": 3, "disagree": 0}, "on_each_pair's_order": {"agree": 3, "disagree": 0}, "mean_difference": 0.00333, "mean_absolute_difference_as_percent_of_the_mean_size": 0.9, "mean_absolute_difference_in_changes_between_members_as_percent_of_their_mean_size": 7.1}, "PBEsol against r²SCAN+rVV10": {"on_each_member's_sign": {"agree": 3, "disagree": 0}, "on_each_pair's_order": {"agree": 3, "disagree": 0}, "mean_difference": 0.0333, "mean_absolute_difference_as_percent_of_the_mean_size": 8.8, "mean_absolute_difference_in_changes_between_members_as_percent_of_their_mean_size": 7.1}, "LDA against r²SCAN+rVV10": {"on_each_member's_sign": {"agree": 3, "disagree": 0}, "on_each_pair's_order": {"agree": 3, "disagree": 0}, "mean_difference": 0.0433, "mean_absolute_difference_as_percent_of_the_mean_size": 11.5, "mean_absolute_difference_in_changes_between_members_as_percent_of_their_mean_size": 7.1}}}]}